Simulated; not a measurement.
{"formula": "Ag4Au4Sn", "space_group": "I4/mmm", "property": "Mössbauer parameters", "of": {"nucleus": "119Sn"}, "method": {"name": "r²SCAN", "program": "dft", "known_error": "In our tests its isomer shifts missed 27 measured ones by 0.12 mm/s on average, and its splittings were typically a quarter off, and too large for tin(II)."}, "notes": ["The parameters are for atoms at rest. Velocities are for the γ ray of 23.87 keV. The splitting has the sign of eQVzz, for the excited level's tabulated quadrupole moment Q of −132 mb (Stone, IAEA, INDC(NDS)-0833, 2021).", "The isomer shift is against CaSnO₃ or SnO₂, from the density at the nucleus by a straight line that is fitted to the measured shifts of 27 sites. How well it ranks similar crystals hasn't been tested.", "Spin–orbit coupling is left out, which can move the gradients at and beside Au and Sn. In our tests it moved some heavy elements' by next to nothing, and Bi's in Bi₂Se₃ by over half."], "caution": "Some of these results are doubtful; see the notes after them.", "structure": {"cell": {"a": 8.686, "c": 4.294}, "sites": [["Ag", "8h", 0.3313, 0.3313, 0], ["Au", "8i", 0.3336, 0, 0], ["Sn", "2a", 0, 0, 0]], "relaxed_in": "r²SCAN", "starting_structure": "a calculated one from the Alexandria database"}, "values": {"sites": {"Sn": {"isomer_shift_mm_per_s": 2.03, "quadrupole_splitting_mm_per_s": 0.09}}}, "ground_state": {"method": "r²SCAN", "program": "dft", "energy_above_hull_meV_per_atom": 47, "magnetic_order": "none"}, "notes_on_the_results": {"notes": ["At Sn, a coarser mesh of k-points changes the quadrupole splitting by 0.03 mm/s.", "So its gradient, in 10²¹ V/m², isn't given as a value: Vzz = −1.04 along c and η = 0.", "By Löwdin's projections, Sn's valence shell holds 1.66 s and 3.15 p electrons, of which the p orbital along the axis of Vzz holds 1.06 electrons, and the two across it 1.05 each on average. These counts move charge from anions to cations, so they compare only between sites with like neighbours, and to about 0.03 electron. In our tests an imbalance of under 0.2 electron followed the gradient poorly. In a few test crystals an s electron was worth about +3.6 mm/s of shift, and a p electron −0.4.", "The remaining notes are on the crystal's structure and ground state.", "Another structure of this formula, one from Alexandria in space group I4/mmm too but with its atoms arranged differently, lies 8 meV per atom below the crystal."]}, "run_times": {"this_property": ["r²SCAN single point with electric field gradients (9 atoms, 2,560 k-points): 22 s on 16 vCPUs (Intel Xeon).", "r²SCAN single point with electric field gradients (9 atoms, 1,215 k-points): 37 s on 4 vCPUs (Intel Xeon).", "r²SCAN single point (9 atoms, 648 k-points): 45 s on 4 vCPUs (Intel Xeon).", "Together these used 11 vCPU-minutes."]}}